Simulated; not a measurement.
{"formula": "VPt3", "space_group": "I4/mmm", "property": "optical response and colour of a metal", "method": {"name": "r²SCAN", "program": "dft", "known_error": "In our tests on 21 metals, its reflectance near 633 nm missed the measured one by 4 percentage points in the median, but by 19 to 28 in copper, TiN and AuAl₂, and in an earlier test by 38 in VN."}, "notes": ["The spectrum is that of independent particles, without local fields or spin–orbit coupling. The free electrons' damping isn't calculated, but taken as 0.1 eV. The transitions between bands are smeared by 0.1 eV, and their lifetimes, which would smooth peaks and dips, are left out.", "A reflectance is a flat surface's at normal incidence, and the colour is that of its mirror reflection in daylight. They and ε are means over polarisations. The film is free-standing and has that mean ε, and the sunlight is AM1.5G. The sphere is far smaller than the wavelength, and a value for a range is a mean over photon energy. The dip is the lowest clear local minimum from 390 to 750 nm, and its place is only rough.", "These are the figures of the magnetic order that is given, and can change much with that order. The plasma energy and colour can be far off if the moments are false.", "The lowest plasmon is taken as the first energy at which ε₁ rises through zero with an ε₂ under 2, or under 5 if that zero is sharp.", "The remaining notes are on the crystal's structure and ground state.", "r²SCAN can give a metal moments that are too large, or that the real one lacks, and can choose the wrong order."], "values": {"unscreened_plasma_energy_of_free_electrons_eV": 4.58, "least_unscreened_plasma_energy_over_polarisations_eV": 3.98, "polarisation_of_plasmon_and_onset": "across c", "lowest_plasmon_eV": null, "interband_onset_eV": null, "reflectance_percent": {"450 nm": 64, "550 nm": 65, "633 nm": 61, "650 nm": 62}, "permittivity_at_633_nm": {"ε1": 1.6, "ε2": 34}, "dip_in_reflectance": {"wavelength_nm": 630, "reflectance_percent": 61}, "interband_ε2": {"0.5 eV": 95, "0.75 eV": 62, "1 eV": 57, "1.25 eV": 51, "1.5 eV": 38, "2 eV": 34, "3 eV": 23, "5 eV": 6.3}, "colour_CIELAB": {"L*": 84, "a*": -2, "b*": 0, "C*": 2}, "sunlight_absorbed_by_an_opaque_piece_percent": 34, "daylight_through_a_10_nm_film_percent": 11, "width_of_hyperbolic_range_eV": 0.0, "absorption_of_a_small_sphere_in_water_um2_per_um3": {"400 to 700 nm": 8.7, "700 to 1350 nm": 3.4}, "mean_interband_ε2_from_800_to_2500_nm": 57}, "structure": {"cell": {"a": 3.861, "c": 7.904}, "sites": [["V", "2a", 0, 0, 0], ["Pt", "2b", 0, 0, 0.5], ["Pt", "4d", 0, 0.5, 0.25]], "relaxed_in": "r²SCAN", "starting_structure": "a measured one from the Crystallography Open Database"}, "ground_state": {"method": "r²SCAN", "program": "dft", "energy_above_hull_meV_per_atom": 0, "magnetic_order": "antiferromagnetic"}, "notes_on_the_results": {"notes": ["The free electrons' plasma energy is 4.58 eV (4.8 across c and 4.0 along c). The plasmon is given for light polarised across c, where the crystal conducts best. That polarisation's ε₁ first rises through zero at 1.50 eV, but with an ε₂ of 36 that is too damped to count as a plasmon. That polarisation has no plasmon up to 24 eV.", "For light polarised across c, the ε₂ of the transitions between bands is already over 1 at 0.3 eV, the lowest energy that is looked at, so no onset is given.", "At 633 nm, by axis, ε is 3.6 + 34i across c and −2.4 + 34i along c. Depending on the polarisation, the reflectance runs from 59 to 63%, a contrast of 3 points by the unrounded values.", "The absorption of a small sphere of it in water has no strong, clear peak between 0.5 and 5 eV, but rises to 79 μm² per μm³ by 5 eV. The sphere's plasmon needs ε₁ near −3.5 and a small ε₂.", "From 1.43 eV to 2.18 eV, ε₁ is negative for one polarisation and positive for another, and that is the widest of several such stretches. But to count as hyperbolic it has to be larger in size than ε₂ in both, and no such range is 0.05 eV wide. Within that stretch it comes nearest at 1.83 eV, where ε is 3.3 + 34i across c and −5.6 + 36i along c."]}, "run_times": {"this_property": ["r²SCAN single point with independent-particle optics (8 atoms, 1,728 k-points, 77 empty bands, spin-polarised): 17 min on 16 vCPUs (AMD EPYC)."]}}